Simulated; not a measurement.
{"formula": "Cs2UI6", "space_group": "Fm-3m", "property": "electric field gradients and quadrupole couplings", "method": {"name": "r²SCAN+U (U = 1 eV on uranium)", "program": "dft", "known_error": "In our tests on 74 crystals, none a known magnet or with a U, 83 quadrupole couplings lay typically 10% from the measured ones, but small ones can be far off, and in four salts with nearly degenerate d orbitals Fe's Mössbauer splittings were mostly 1.6 to 3 times too large."}, "notes": ["The gradients are for atoms at rest. Vzz is the tensor's principal value of largest size. A coupling is the size of eQVzz/h, for the isotope's tabulated quadrupole moment Q (Stone, IAEA, INDC(NDS)-0833, 2021).", "Spin–orbit coupling is left out, which can move the gradients at and beside U and I. In our tests it moved some heavy elements' by next to nothing, and Bi's in Bi₂Se₃ by over half.", "The remaining notes are on the crystal's structure and ground state.", "The ground state's moments on uranium are the spins alone, without the orbital moments that spin–orbit coupling brings. The real moments on uranium, and their order, may be quite different, or they may vanish.", "In our tests on UO₂, CeO₂ and CeF₃, the gap in r²SCAN+U was about 1 to 3 eV too narrow (against the measured gaps in Chen and Kaltsoyannis, J. Phys. Chem. C 126, 11426, 2022; Lukens et al., Chemical Science, 2023; and Itoh et al., Journal of Luminescence, 2009).", "With spin–orbit coupling a gap in r²SCAN+U is usually too narrow, so it needn't be nearer the real one than the gap without.", "r²SCAN+U can choose the wrong magnetic order, or give one to a crystal that really has none."], "caution": "The crystal's structure or ground state is in some doubt; see the notes after the results.", "values": {"sites": {"Cs": {"Vzz_1e21_V_per_m2": 0.33, "asymmetry": 0.0, "isotope": "133Cs", "quadrupole_coupling_size_MHz": 0.027, "highest_NQR_line_MHz": 0.006}, "U": {"Vzz_1e21_V_per_m2": null}, "I": {"Vzz_1e21_V_per_m2": 10.5, "asymmetry": 0.12, "Vzz_axis": "along ⟨100⟩ (towards a neighbouring U)", "isotope": "127I", "quadrupole_coupling_size_MHz": 175, "highest_NQR_line_MHz": 52.4}}}, "structure": {"cell": {"a": 12.071}, "sites": [["Cs", "8c", 0.25, 0.25, 0.25], ["U", "4a", 0, 0, 0], ["I", "24e", 0.2501, 0, 0]], "relaxed_in": "r²SCAN+U (U = 1 eV on uranium)", "starting_structure": "a calculated one, made by putting other elements into a structure from the Materials Project or the Crystallography Open Database and relaxing it with the learned potential PET-OMat"}, "ground_state": {"method": "r²SCAN+U", "program": "dft", "energy_above_hull_meV_per_atom": 0, "magnetic_order": "antiferromagnetic", "kind_of_order_is_decided_in_this_method": false}, "notes_on_the_results": {"notes": ["In 10²¹ V/m², Vzz comes out as −9.54 (asymmetry 0.01) at U. That isn't given as a value, since the f shell may be partly filled, and this calculation can't be relied on for which of its orbitals are filled.", "Among the atoms of I, Vzz lies along 3 different directions.", "By Löwdin's projections, I's p orbital along the axis of Vzz holds 1.67 electrons, and the two across it 1.79 each on average. These counts move charge from anions to cations, so they compare only between sites with like neighbours, and to about 0.03 electron. In our tests an imbalance of under 0.2 electron followed the gradient poorly.", "The gradients are those of the magnetic state, whose order, uneven filling of the orbitals or slight distortion can give a site a gradient or an asymmetry that the structure's symmetry forbids. Where it makes a site's atoms differ, the largest is given. Vzz runs from +9.6 to +10.5 at I. An NQR line leaves out the hyperfine field of that order, which would split it.", "The remaining notes are on the crystal's structure and ground state.", "The magnetic order is undecided, since the states that were compared may fill their orbitals differently.", "An earlier run with moments ended about 35 meV per atom below the ground state that is given, in a state of the electrons that the final runs didn't find again. So the crystal's energy is probably too high by about that, and the differences between its magnetic orders are in doubt.", "An order of the f orbitals strains the crystal by up to 1.3% and shifts atoms by up to 0.02 Å, which is averaged out in the structure that is given.", "The electrons with a U may settle in several states, and this is the lowest that a search found in this cell. An order of f orbitals can distort a crystal far more here than it really does.", "The ground state's band edges weren't searched for again with spin–orbit coupling, so its gap with that may be too wide."]}, "run_times": {"this_property": ["r²SCAN+U single point with electric field gradients (18 atoms, 60 k-points, spin-polarised): 42 s on 16 vCPUs (AMD EPYC).", "r²SCAN+U single point (18 atoms, 60 k-points, spin-polarised): 55 s on 16 vCPUs (AMD EPYC).", "Together these used 26 vCPU-minutes."]}}